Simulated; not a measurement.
{"formula": "Ho2S3", "space_group": "Pnma", "property": "refractive index and optical absorption", "method": {"name": "r²SCAN by independent particles, moved to HSE06's gap, without excitons, local fields, phonons or spin–orbit coupling", "program": "our DFT code"}, "notes": ["The 4f electrons of Ho are held in the core, so every transition from or to them is missing, and the real crystal can absorb light below these onsets.", "The onsets share the error of HSE06's gap. In our tests on six semiconductors with 4f electrons in the core, HSE06's gap was narrower than the measured one, mostly an edge of absorption, by 0.35 eV on average and by up to 0.6.", "The remaining notes are on the crystal's structure and ground state.", "A real form can lie above another if it is made at high pressure or temperature. DFT can also misrank two forms, as r²SCAN puts rutile above anatase, and hcp Co above bcc.", "Ho is calculated as trivalent, with its 4f electrons held in the core, so their moment and levels are left out. Its PAW file is pslibrary's, regenerated with an added f projector that was set by agreement with VASP."], "caution": "Some of these results are doubtful; see the notes after them.", "structure": {"cell": {"a": 10.563, "b": 3.839, "c": 10.436}, "sites": [["Ho", "4c", 0.0103, 0.25, 0.1867], ["Ho", "4c", 0.1918, 0.25, 0.5039], ["S", "4c", 0.119, 0.25, 0.9443], ["S", "4c", 0.273, 0.25, 0.1949], ["S", "4c", 0.4539, 0.25, 0.873]], "relaxed_in": "r²SCAN", "starting_structure": "a calculated one from the Materials Project"}, "values": {"refractive_index_at_long_wavelengths": 2.66, "electronic_permittivity": 7.07, "refractive_index_at_589_nm": 2.94, "refractive_index_at_589_nm_by_polarisation": {"along a": 2.91, "along b": 2.89, "along c": 3.01}, "birefringence_at_long_wavelengths": 0.063, "birefringence_at_589_nm": 0.121, "abbe_number": null, "onset_of_direct_absorption_at_1_per_μm_eV": 2.07, "onset_above_band_gap_eV": 0.71, "onset_of_direct_absorption_at_10_per_μm_eV": 2.84, "direct_absorption_at_589_nm_per_μm": 1.2, "efficiency_of_an_ideal_solar_cell_0.5_μm_thick_by_direct_absorption_percent": 13.9}, "ground_state": {"method": "r²SCAN", "program": "our DFT code", "energy_above_hull_meV_per_atom": 14, "magnetic_order_without_4f_moments": "none"}, "notes_on_the_results": {"notes": ["Every transition is moved up by 0.44 eV, which makes the least direct gap 1.35 eV, as in HSE06. That is also its band gap.", "The transition across r²SCAN's least direct gap, at Γ, is forbidden or nearly so: its Kane energy 2|p|²/m is under 0.01 eV. The first transition at that point whose mean Kane energy is 1 eV or more lies 1.21 eV higher.", "Direct absorption that is under 1 per μm, but can still matter in a thick piece, begins at the least direct gap of 1.35 eV.", "Some polarisation reaches 1 per μm at 2.04 eV, and at 2.12 eV all of them do, a spread of 0.09 eV. By axis, it is first reached at 2.04 eV along a, 2.12 eV along b and 2.05 eV along c.", "Up to 8 eV, the mean ε₂, smoothed by 0.1 eV, has a peak of 11 at 6.2 eV.", "Light of 589 nm lies above the direct gap, so the index there is the real part of a complex one, which we haven't tested and which can change fast with the wavelength. The mean index rises by 0.2073 from 656 to 486 nm, for an Abbe number of 9.4, which doesn't count, since the crystal absorbs at or near those wavelengths.", "Sunlight (AM1.5G) offers 34.5 mA/cm² above the band gap of 1.35 eV, of which a film 500 nm thick on a mirror, with no reflection at its front, absorbs 14.6. With only the radiative loss of a perfect absorber with that gap, a film's efficiency would be 13.9%.", "The remaining notes are on the crystal's structure and ground state.", "The crystal lies 14 meV per atom above another structure of this formula, one built by analogy with a form of Tm₂S₃, in space group Ia-3.", "At its size, the gap in r²SCAN is typically 20 to 40% too narrow, by our tests, and can be under half the real one."], "on_the_method": {"known_error": "We have no test with 4f electrons held in the core, and in our tests on 54 other crystals with direct gaps over 1.2 eV, it missed the refractive index measured below the gap by 3% on average."}}, "run_times": {"this_property": ["Our DFT code, HSE06 single point with band energies (20 atoms, 63 k-points, bands at 3 k-points): 4.0 min on 32 vCPUs (AMD EPYC).", "Our DFT code, r²SCAN single point with independent-particle optics, 2 runs (20 atoms, 84 k-points): 46 s (1 k-point for the optics, 69 empty bands) and 14 min (121 empty bands, k·p interpolation between the k-points) on 4 vCPUs (AMD EPYC).", "Together these used 3.1 vCPU-hours."]}}